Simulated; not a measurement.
{"formula": "GaAlSb2", "space_group": "I-42d", "property": "point defect", "of": {"defect": "O on Sb's site"}, "method": {"name": "HSE06 supercell at one k-point, with the atoms held where r²SCAN+rVV10 left them after a search in PBEsol, and corrected for its size", "program": "VASP 6.6.1, with our DFT code for the band gap and the permittivities, and pydefect 0.10.1 for the correction", "known_error": "Twenty donors' levels were 0.13 eV from measured ones on average, but the eight deeper than 0.1 eV were 0.3 off and the worst 1.2."}, "notes": ["Charges from +1 to −3 were calculated, in a supercell of 48 atoms whose images lie 11.5 Å apart. There, at one mean-value k-point, away from Γ, VASP relaxed 17 defect structures with PBEsol, and then, with r²SCAN+rVV10, the best at each charge that the defect held. A relaxation stops, often at its first step in the second functional, once it is predicted to gain under 4 meV more in the first or 8 meV in the second, and that gain is counted. One that runs out of steps may have up to 50 meV left. The size correction (after Kumagai and Oba) uses a static permittivity of 13.4 to 13.5 by axis.", "Only the nearest neighbours are listed, so longer bonds may be left out.", "The remaining notes are on the crystal's structure and ground state.", "Without spin–orbit coupling, a narrow gap in r²SCAN+rVV10 of a compound of Sb, Te, Hg or Tl can be too wide as well as too narrow.", "With spin–orbit coupling a gap in r²SCAN+rVV10 is usually too narrow, so it needn't be nearer the real one than the gap without."], "caution": "Some of these results are doubtful; see the notes after them.", "values": {"host_band_gap_eV": 1.42, "stable_charges": [1, -1, -2], "further_charges_may_be_stable": true, "transition_levels": [{"charges": "+1/-1", "above_valence_band_eV": 0.73, "below_conduction_band_eV": 0.69}, {"charges": "-1/-2", "above_valence_band_eV": 1.21, "below_conduction_band_eV": 0.2}]}, "structure": {"cell": {"a": 6.141, "c": 12.228}, "sites": [["Ga", "4a", 0, 0, 0], ["Al", "4b", 0, 0, 0.5], ["Sb", "8d", 0.2476, 0.25, 0.125]], "relaxed_in": "r²SCAN+rVV10", "starting_structure": "a calculated one from the Alexandria database"}, "ground_state": {"method": "r²SCAN+rVV10", "program": "our DFT code", "energy_above_hull_meV_per_atom": 3, "magnetic_order": "none"}, "notes_on_the_results": {"notes": ["VASP then ran HSE06 on five of the defect's structures and on the perfect cell, with the atoms held. Those are the states that were stable in r²SCAN or might become so, and the hybrid hasn't tested any other charge. The valence-band top is the perfect cell's highest level, moved by r²SCAN's step from its k-point to the true top, and the gap of 1.4 eV is HSE06's by our DFT code. These values leave out spin–orbit coupling, which narrows the ground state's gap by 0.21 eV.", "As the Fermi level rises through the gap, the defect's charge goes from +1 to −1, then −2. (+1/−1) lies 0.73 eV above the valence-band top and 0.69 eV below the conduction-band bottom. It takes more than one electron at once, but there the charge 0 lies 0.09 eV higher, so near that a negative U isn't shown. (−1/−2) lies 1.21 eV above the valence-band top and 0.20 eV below the conduction-band bottom.", "Counting from the valence-band top, the study from r²SCAN+rVV10's energies, in the same gap, has (+1/−1) at 0.49 eV; (−1/−2) at 1.09 eV; (−2/−3) at 1.33 eV.", "At a charge of +1, it has 2 Al at 1.75 Å, where Sb had 2 Ga at 2.65 Å and 2 Al at 2.66 Å (of which 2 Ga are now 3.61 to 3.75 Å away), and lies 0.9 Å off the site. At a charge of −1, it has 2 Al at 1.75 Å and 1 Ga at 2.83 Å, where Sb had 2 Ga at 2.65 Å and 2 Al at 2.66 Å (of which 1 Ga is now 3.21 Å away), and lies 1.1 Å off the site, and one Ga atom has moved 0.9 Å towards the defect's site. At a charge of −2, with one unpaired electron and 49% of the atoms' spin on two Ga, it has 2 Al at 1.74 Å, where Sb had 2 Ga at 2.65 Å and 2 Al at 2.66 Å (of which 2 Ga are now 2.99 to 3.08 Å away), and lies 1.3 Å off the site, and 2 Ga atoms have moved 0.7 to 0.8 Å towards the defect's site.", "That near the conduction-band bottom, and at so high a charge, (−1/−2) may not lie in the gap at all, given the error of the correction for the cell's size."]}, "run_times": {"this_property": ["Our DFT code, r²SCAN single point, 2 runs (8 atoms): 7 s (36 k-points) and 7 s (200 k-points) on 4 vCPUs (AMD EPYC).", "Our DFT code, r²SCAN single point with band energies, 3 runs (8 atoms): from 7 s (75 k-points, bands at 4 k-points) to 10 s (36 k-points, bands at 49 k-points) on 4 vCPUs (AMD EPYC), summing to 25 s.", "Our DFT code, HSE06 single point with band energies (8 atoms, 75 k-points, bands at 5 k-points): 89 s on 16 vCPUs (AMD EPYC).", "Our DFT code, r²SCAN DFPT Γ-point phonons, permittivity and Born charges with their ground state (8 atoms, 5×5×5 k-mesh, 9×9×9 k-mesh for the density and further k-points of its own for the field's response): 80 s on 16 vCPUs (AMD EPYC).", "pydefect, finite-size charge corrections, 22 runs: 2 to 3 s each on 4 vCPUs, summing to 46 s.", "Its runs, timed or not, include those on the perfect crystal, and the semilocal search for the defect's structures."]}}